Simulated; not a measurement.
{"formula": "BaMg2(BO3)2", "space_group": "P-1", "property": "surface energy and band edges", "of": {"face": "(0 0 1)", "termination": "MgO, with B at 0.52 Å beneath it as cut"}, "method": {"name": "r²SCAN on a slab, with HSE06 for the band edges that are marked so", "program": "dft", "known_error": "In our tests on ten faces, ionisation energies were on average 0.4 eV off in HSE06 and 0.8 in r²SCAN, and up to 1.1 and 1.7 too low (MgO), and seven faces' affinities 0.3 and 0.4 eV off on average, and up to 0.9 and 1.2; the surface energy is untested."}, "notes": ["The band edges are the crystal's own, and leave out the face's states in the gap.", "The cut breaks 8.8 Mg–O (2.00 Å) bonds per nm², for the two new faces together.", "The slab is bare and stoichiometric. A learned potential (PET-OMat) chose its cut and starting positions, from which r²SCAN relaxed it, with its middle held. A reconstruction may have been missed.", "The remaining notes are on the crystal's structure and ground state.", "The gap in r²SCAN is typically 20 to 30% too narrow, by our tests."], "caution": "Some of these results are doubtful; see the notes after them.", "structure": {"cell": {"a": 4.975, "b": 5.183, "c": 6.91, "alpha": 86.47, "beta": 73.28, "gamma": 62.34}, "sites": [["Ba", "1a", 0, 0, 0], ["Mg", "2i", 0.4243, 0.3219, 0.6433], ["B", "2i", 0.2685, 0.3068, 0.2723], ["O", "2i", 0.0225, 0.535, 0.2233], ["O", "2i", 0.3368, 0.022, 0.2404], ["O", "2i", 0.478, 0.3542, 0.3465]], "relaxed_in": "r²SCAN", "starting_structure": "a calculated one from the Alexandria database", "slab": {"atoms": 33, "thickness_A": 19.8, "surface_cell": {"a": 4.97, "b": 5.18, "gamma": 62.3}}}, "values": {"surface_energy_J_per_m2": 0.69, "ionisation_energy_eV": 5.57, "electron_affinity_eV": 1.1, "ionisation_energy_hse06_eV": 6.4, "electron_affinity_hse06_eV": 0.79, "gap_at_face_eV": 4.15, "filled_surface_states_above_valence_top_eV": 0.33, "tensile_surface_stress_averaged_over_directions_N_per_m": -0.9, "outer_atoms_move_out_from_slab_middle_A": {"O": -1.05, "Mg": -0.28}}, "ground_state": {"method": "r²SCAN", "program": "dft", "energy_above_hull_meV_per_atom": 71, "magnetic_order": "none"}, "notes_on_the_results": {"notes": ["Relaxing moves O atoms by up to 1.3 Å, so the values are of a face that has rearranged, and may no longer end as it was cut.", "Another cut of this face gives 0.64 J/m²."]}, "run_times": {"this_property": ["The learned potential PET-OMat, first guess at the structure, which DFT may not use (11 atoms): 10 s on 4 vCPUs (AMD EPYC).", "The learned potential PET-OMat, screening and relaxations of candidate slabs, 3 runs (at most 128 atoms): from 2.0 min (1 face) to 10 min (13 faces) on 16 vCPUs (AMD EPYC), summing to 15 min.", "r²SCAN relaxation in a fixed cell, 8 runs (cell with vacuum): from 15 s (22 atoms, 16 k-points, 8 steps) to 53 s (66 atoms, 8 k-points, 12 steps) on 16 vCPUs (AMD EPYC), summing to 3.8 min.", "r²SCAN single point, 9 runs: from 7 s (22 atoms, 48 k-points) to 31 s (66 atoms, 12 k-points, cell with vacuum) on 16 vCPUs (AMD EPYC), summing to 2.5 min.", "r²SCAN single point, 6 runs: from 10 s (11 atoms, 96 k-points) to 22 s (33 atoms, 6 k-points, cell with vacuum) on 4 vCPUs (AMD EPYC), summing to 86 s.", "r²SCAN single point with band energies, 4 runs (cell with vacuum): from 17 s (33 atoms, 20 k-points, bands at 38 k-points) to 51 s (66 atoms, 12 k-points, bands at 29 k-points) on 16 vCPUs (AMD EPYC), summing to 2.6 min.", "r²SCAN single point with band energies, 2 runs (11 atoms, bands at 1 k-point): 9 s (48 k-points) and 9 s (60 k-points) on 4 vCPUs (AMD EPYC).", "HSE06 single point with band energies (11 atoms, 48 k-points, bands at 1 k-point): 9 s on 16 vCPUs (AMD EPYC).", "HSE06 single point, 3 runs (cell with vacuum): from 15 s (22 atoms, 9 k-points) to 49 s (44 atoms, 6 k-points) on 16 vCPUs (AMD EPYC), summing to 95 s.", "Together these used 7.0 vCPU-hours.", "These runs were for 4 cuts of its faces together."]}}